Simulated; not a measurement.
{"material": "amorphous SiO₂/largely crystalline HfO₂ with an oxide layer of 50% Al and 50% Mg", "family": "dipole layers between amorphous silica and largely crystalline hafnia", "design": {"dopant": "Al", "codopant": "Mg", "share": 50}, "added_cations_1e14_per_cm2": {"Al": 3.63, "Mg": 3.63}, "method": "Learned potentials made this structure. NEP89 quenched the two films, and PET-MAD relaxed them, and then, with every mass set to 25 u, melted the middle of the stack at 5000 K, held it at 3200 K for 4.5 ps, cooled it to 1400 K in 9 ps and then to 100 K, and relaxed it. r²SCAN at 500 eV (PAW, Γ point, dipole correction) then relaxed it for up to 12 steps, towards 0.12 eV/Å. Atoms tagged 0 stayed where the potentials put them, and those tagged 2 moved as one body. The undoped stacks' and crystalline oxides' values were calculated beforehand in the DFT code, with the same PAW files. A threshold shift is the vacuum step of a blank, which is the same stack with a layer of HfO₂, less this stack's.", "check_against_measurements": "This method missed its check: for six elements, differences between mean shifts were 0.32 V off, where 0.25 was allowed and predicting no change gives 0.44. That supports a large change's direction, and not its size. The other quantities are unchecked. Measured with Al alone, in other stacks: +40 mV for each 10¹⁴/cm² (Suarez-Segovia et al., IEEE Electron Device Letters), and +0.12 V for 0.56 nm of its oxide (Zheng et al., IEEE Transactions on Electron Devices, 2022).", "limits": "There is no silicon channel, gate metal or fixed charge, and the layer was put at the interface by hand. The potentials have no explicit long-range electrostatics. PET-MAD's energies favour large dipoles more than r²SCAN's do, so it probably exaggerates differences between layers. The slab's free faces can set its gap. The melt's height is fixed by an assumed volume for each oxide, which the added thickness mostly repeats.", "note": "This is one small glass. Its step scatters from glass to glass by 0.6 to 1.2 V, depending on the layer, so only the mean of many is a prediction. A state's shares are as the DFT code divides it among the atoms, and another division would give other shares.", "zero_of_the_shifts": "The blank only adds HfO₂ to HfO₂, which should shift nothing, yet its vacuum step lies 0.26 ± 0.05 V from that of the stack with no layer, for an unknown cause. So the zero of these shifts is unsure by about that much, and those from the blank were mostly more negative than the measured ones.", "threshold_shift_of_all_cells_V": {"mean": -0.264, "standard_error": 0.083, "cells": 128, "mean_from_the_stack_with_no_layer": 0.0}, "r2SCAN": {"vacuum_step_hafnia_less_silica_eV": -1.061, "slab_gap_eV": 4.387, "highest_filled_state_shares": {"Si": 0.0, "O": 0.95, "Hf": 0.04, "Al": 0.01, "Mg": 0.0}, "lowest_empty_state_shares": {"Si": 0.0, "O": 0.4, "Hf": 0.59, "Al": 0.0, "Mg": 0.01}, "threshold_shift_V": 0.21, "largest_force_left_eV_per_angstrom": 0.054, "dopants": {"Al": {"effective_coordination_number": 3.9, "oxygen_bond_angstrom": 1.765, "share_of_its_oxygens_on_Si": 0.14, "share_of_its_oxygens_on_Hf": 0.71}, "Mg": {"effective_coordination_number": 4.3, "oxygen_bond_angstrom": 2.043, "share_of_its_oxygens_on_Si": 0.24, "share_of_its_oxygens_on_Hf": 0.65}}, "Si_O_Si_bridges": 46, "oxygens_on_one_Si": 4, "O_O_bonds": 0}, "structure_from_the_learned_potentials": {"cell_angstrom": [10.5, 10.5, 28.0], "elements": "Si O Si O O O O O O Si O O O O Si Si O Si O Si O O O O Si O Si Si O O Si O O Si Si Si O O O Si O Si O O O Si Si Si Si O O O O O O O O O O O Si Si O O Si O O Si O O O O O O O Hf Hf O O Hf O O O Hf O O Hf O Hf O O Hf O Hf O O Hf Hf O O Hf O O Hf O O O O Hf Hf Hf O O O O O Hf O Hf O O O O O O O O Hf Hf O O O Hf Hf Hf O O O O O O Hf Hf O Al O O O Mg Al Mg Al O O Mg Mg O O Al O O O", "tags": "000101000011010100011110011110011111011001010010000110010001110111100011112121111121212121212111112212112121222211122122222112111221221212221222111111111111111111", "positions_angstrom": [[9.522, 5.212, 6.288], [1.116, 10.161, 7.498], [8.882, 2.516, 6.281], [1.411, 10.058, 11.536], [2.77, 6.05, 5.455], [8.277, 3.087, 12.209], [8.828, 3.955, 5.504], [6.67, 3.954, 8.854], [2.35, 8.626, 5.573], [1.227, 9.735, 5.908], [0.195, 7.775, 12.29], [9.231, 5.514, 12.356], [7.623, 1.512, 6.014], [4.578, 8.327, 9.93], [9.323, 7.994, 6.227], [3.413, 4.446, 9.037], [2.025, 3.406, 5.193], [4.542, 7.228, 8.738], [2.175, 1.933, 7.244], [2.616, 0.57, 11.117], [8.435, 1.076, 10.523], [0.153, 1.231, 9.065], [2.448, 2.061, 11.613], [5.944, 7.46, 7.92], [6.15, 8.318, 6.54], [3.984, 10.339, 11.661], [9.304, 7.038, 11.831], [10.125, 8.017, 9.298], [2.768, 0.59, 9.494], [8.635, 5.38, 7.655], [1.447, 2.0, 5.786], [5.48, 8.545, 12.447], [6.164, 2.167, 10.815], [6.63, 7.504, 13.086], [9.38, 4.097, 11.586], [1.976, 3.625, 11.569], [1.71, 0.561, 5.065], [4.275, 3.117, 9.313], [6.639, 8.24, 14.58], [3.375, 7.465, 6.024], [9.518, 6.581, 5.445], [7.497, 1.754, 11.672], [7.717, 8.217, 6.12], [4.31, 5.765, 9.368], [3.365, 7.484, 7.649], [2.111, 4.739, 6.169], [1.386, 8.423, 11.411], [8.258, 4.146, 8.63], [6.875, 0.624, 7.18], [3.033, 4.495, 7.464], [9.944, 7.774, 7.734], [7.096, 0.978, 13.054], [0.377, 3.574, 11.823], [5.924, 9.937, 6.632], [8.842, 2.826, 7.879], [9.603, 9.45, 9.774], [4.935, 7.755, 5.568], [0.576, 4.932, 6.667], [10.242, 9.147, 5.539], [1.168, 7.952, 9.856], [9.203, 0.41, 9.254], [5.8, 2.654, 9.309], [5.98, 1.523, 8.172], [9.279, 6.972, 10.204], [4.224, 8.723, 11.438], [9.046, 4.244, 10.018], [6.235, 6.0, 13.012], [1.67, 0.915, 8.396], [10.326, 1.927, 5.909], [8.086, 10.448, 8.025], [2.179, 4.295, 10.08], [2.873, 7.945, 11.888], [6.396, 9.42, 17.949], [6.804, 4.334, 17.415], [1.46, 4.677, 22.93], [8.275, 10.287, 17.778], [8.465, 6.122, 21.4], [1.234, 0.321, 15.574], [8.597, 8.914, 19.262], [10.296, 2.244, 18.787], [8.751, 3.579, 18.642], [1.619, 1.113, 19.29], [6.708, 2.287, 20.924], [3.192, 4.032, 14.628], [1.453, 2.234, 22.867], [8.051, 5.802, 15.394], [3.208, 3.53, 22.506], [1.44, 6.27, 19.232], [6.71, 3.537, 22.51], [4.924, 4.834, 15.32], [4.963, 9.928, 22.927], [3.237, 2.5, 18.76], [10.206, 7.529, 20.909], [2.958, 7.678, 18.843], [8.46, 1.157, 19.348], [1.178, 8.596, 18.364], [6.849, 2.802, 18.891], [5.111, 0.298, 17.259], [6.713, 10.256, 21.113], [8.466, 9.934, 22.924], [8.706, 4.309, 16.62], [3.213, 5.001, 21.115], [3.187, 6.526, 17.155], [6.856, 7.637, 18.825], [10.209, 10.256, 21.103], [3.236, 1.176, 17.091], [3.208, 2.28, 20.919], [6.879, 1.424, 17.493], [4.963, 0.871, 21.404], [10.213, 8.783, 22.493], [1.46, 0.868, 21.392], [10.201, 2.283, 20.913], [10.237, 0.469, 17.671], [10.194, 2.807, 16.604], [8.325, 6.325, 19.267], [8.461, 2.241, 22.876], [4.963, 6.119, 21.403], [4.87, 1.149, 19.176], [3.214, 8.782, 22.497], [6.723, 7.535, 20.918], [3.216, 7.528, 20.914], [3.215, 10.252, 21.106], [4.957, 4.68, 22.935], [4.962, 3.728, 19.007], [3.796, 9.148, 17.806], [1.462, 7.486, 22.862], [3.327, 3.874, 17.14], [1.568, 5.074, 17.346], [9.992, 7.434, 18.66], [8.472, 7.491, 22.875], [6.712, 5.007, 21.121], [8.558, 8.148, 17.008], [8.46, 0.875, 21.398], [1.462, 6.114, 21.396], [4.962, 5.129, 17.421], [4.956, 2.237, 22.88], [6.011, 7.012, 16.92], [4.968, 7.487, 22.873], [8.462, 4.685, 22.931], [10.211, 5.001, 21.11], [4.977, 6.574, 19.213], [6.718, 8.784, 22.503], [10.208, 3.531, 22.502], [1.464, 9.928, 22.917], [10.275, 1.13, 15.992], [1.572, 4.798, 15.397], [3.923, 9.706, 15.166], [1.377, 3.568, 18.718], [4.291, 8.025, 16.17], [7.397, 1.486, 14.85], [6.715, 4.728, 14.362], [7.468, 7.346, 15.884], [8.684, 0.515, 15.607], [3.249, 2.113, 14.453], [5.504, 10.079, 13.9], [1.689, 10.343, 17.721], [2.795, 4.397, 12.704], [5.885, 0.767, 15.384], [2.901, 0.681, 15.32], [8.056, 7.882, 12.401], [10.145, 5.77, 17.31], [7.758, 3.182, 15.088]]}, "structure_after_r2SCAN": {"cell_angstrom": [10.5, 10.5, 28.0], "elements": "Si O Si O O O O O O Si O O O O Si Si O Si O Si O O O O Si O Si Si O O Si O O Si Si Si O O O Si O Si O O O Si Si Si Si O O O O O O O O O O O Si Si O O Si O O Si O O O O O O O Hf Hf O O Hf O O O Hf O O Hf O Hf O O Hf O Hf O O Hf Hf O O Hf O O Hf O O O O Hf Hf Hf O O O O O Hf O Hf O O O O O O O O Hf Hf O O O Hf Hf Hf O O O O O O Hf Hf O Al O O O Mg Al Mg Al O O Mg Mg O O Al O O O", "tags": "000101000011010100011110011110011111011001010010000110010001110111100011112121111121212121212111112212112121222211122122222112111221221212221222111111111111111111", "positions_angstrom": [[9.522, 5.212, 6.288], [1.116, 10.161, 7.498], [8.882, 2.516, 6.281], [1.427, 10.053, 11.552], [2.77, 6.05, 5.455], [8.26, 3.079, 12.178], [8.828, 3.955, 5.504], [6.67, 3.954, 8.854], [2.35, 8.626, 5.573], [1.227, 9.735, 5.908], [0.223, 7.753, 12.285], [9.258, 5.497, 12.338], [7.623, 1.512, 6.014], [4.55, 8.362, 9.885], [9.323, 7.994, 6.227], [3.404, 4.454, 9.035], [2.025, 3.406, 5.193], [4.542, 7.228, 8.738], [2.175, 1.933, 7.244], [2.624, 0.561, 11.099], [8.43, 1.083, 10.492], [0.156, 1.227, 9.063], [2.436, 2.059, 11.538], [5.944, 7.46, 7.92], [6.15, 8.318, 6.54], [3.996, 10.338, 11.644], [9.339, 7.017, 11.812], [10.147, 8.023, 9.294], [2.772, 0.547, 9.475], [8.635, 5.38, 7.655], [1.447, 2.0, 5.786], [5.518, 8.527, 12.349], [6.149, 2.166, 10.796], [6.646, 7.472, 12.991], [9.382, 4.079, 11.571], [1.961, 3.617, 11.526], [1.71, 0.561, 5.065], [4.265, 3.125, 9.303], [6.625, 8.188, 14.486], [3.375, 7.465, 6.024], [9.518, 6.581, 5.445], [7.485, 1.747, 11.633], [7.717, 8.217, 6.12], [4.3, 5.772, 9.378], [3.365, 7.484, 7.649], [2.111, 4.739, 6.169], [1.406, 8.421, 11.414], [8.258, 4.146, 8.63], [6.875, 0.624, 7.18], [3.033, 4.495, 7.464], [9.944, 7.774, 7.734], [7.08, 0.935, 12.982], [0.368, 3.531, 11.807], [5.924, 9.937, 6.632], [8.842, 2.826, 7.879], [9.601, 9.446, 9.774], [4.935, 7.755, 5.568], [0.576, 4.932, 6.667], [10.242, 9.147, 5.539], [1.191, 7.98, 9.849], [9.206, 0.402, 9.244], [5.789, 2.663, 9.296], [5.98, 1.523, 8.172], [9.327, 6.953, 10.188], [4.228, 8.726, 11.403], [9.06, 4.24, 10.005], [6.251, 5.97, 12.868], [1.67, 0.915, 8.396], [10.326, 1.927, 5.909], [8.086, 10.448, 8.025], [2.144, 4.299, 10.041], [2.895, 7.94, 11.882], [6.379, 9.33, 17.731], [6.78, 4.277, 17.291], [1.417, 4.608, 22.771], [8.245, 10.22, 17.623], [8.423, 6.053, 21.241], [1.201, 0.25, 15.406], [8.543, 8.843, 19.112], [10.264, 2.163, 18.628], [8.728, 3.505, 18.494], [1.583, 1.03, 19.13], [6.666, 2.217, 20.765], [3.172, 3.95, 14.556], [1.411, 2.164, 22.708], [8.03, 5.741, 15.261], [3.166, 3.46, 22.347], [1.417, 6.192, 19.074], [6.667, 3.467, 22.352], [4.908, 4.784, 15.186], [4.92, 9.858, 22.768], [3.195, 2.423, 18.601], [10.164, 7.46, 20.75], [2.922, 7.596, 18.685], [8.43, 1.082, 19.19], [1.143, 8.519, 18.212], [6.821, 2.738, 18.741], [5.075, 0.222, 17.134], [6.67, 10.187, 20.954], [8.423, 9.865, 22.766], [8.681, 4.242, 16.484], [3.17, 4.931, 20.956], [3.156, 6.453, 16.991], [6.819, 7.572, 18.687], [10.167, 10.186, 20.944], [3.197, 1.091, 16.935], [3.165, 2.21, 20.76], [6.845, 1.361, 17.353], [4.921, 0.801, 21.246], [10.17, 8.714, 22.334], [1.418, 0.798, 21.233], [10.159, 2.214, 20.754], [10.211, 0.387, 17.511], [10.162, 2.725, 16.454], [8.282, 6.26, 19.104], [8.419, 2.172, 22.717], [4.921, 6.049, 21.244], [4.83, 1.062, 19.029], [3.172, 8.712, 22.338], [6.681, 7.465, 20.759], [3.174, 7.458, 20.755], [3.172, 10.183, 20.947], [4.914, 4.61, 22.776], [4.917, 3.643, 18.85], [3.764, 9.068, 17.657], [1.42, 7.417, 22.703], [3.294, 3.797, 16.973], [1.533, 5.003, 17.193], [9.954, 7.367, 18.489], [8.43, 7.421, 22.716], [6.67, 4.938, 20.962], [8.579, 8.084, 16.855], [8.418, 0.805, 21.239], [1.42, 6.044, 21.237], [4.94, 5.056, 17.285], [4.913, 2.167, 22.721], [5.996, 6.928, 16.782], [4.926, 7.418, 22.714], [8.42, 4.615, 22.772], [10.169, 4.932, 20.952], [4.93, 6.498, 19.062], [6.676, 8.715, 22.344], [10.166, 3.461, 22.343], [1.421, 9.858, 22.758], [10.24, 1.048, 15.832], [1.525, 4.728, 15.252], [3.887, 9.621, 14.998], [1.347, 3.485, 18.558], [4.261, 7.943, 16.011], [7.349, 1.433, 14.771], [6.684, 4.684, 14.233], [7.46, 7.28, 15.768], [8.638, 0.443, 15.478], [3.232, 2.036, 14.311], [5.491, 10.036, 13.793], [1.653, 10.259, 17.556], [2.804, 4.387, 12.637], [5.828, 0.721, 15.267], [2.872, 0.597, 15.161], [8.084, 7.868, 12.347], [10.117, 5.697, 17.165], [7.708, 3.124, 14.978]]}, "run_times": ["melt and quench of 2 cells with the learned potential PET-MAD, 64 runs (162 atoms): 2,383 to 5,736 s each on 4 vCPUs (AMD EPYC, Intel Xeon).", "r²SCAN relaxation, 128 runs (162 atoms): 90 to 1,083 s each on 16 vCPUs (AMD EPYC, Intel Xeon).", "HSE06 single point, 4 runs (162 atoms): 473 to 665 s each on 16 vCPUs (AMD EPYC, Intel Xeon)."]}